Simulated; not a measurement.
{"formula": "SrAg2Zn3", "space_group": "P6/mmm", "property": "relaxed structure and formation energy", "method": {"name": "r²SCAN", "program": "dft", "known_error": "On alloys and other crystals with few anions or none in our tests, it missed measured formation enthalpies by 0.05 eV per atom and volumes by 1.5% on average. Its competing phases and elements may have used any of our builds. Put on one zero, their energies agreed within 0.13 meV per atom in nine of ten, but about one magnetic run in fifty ended in another state."}, "notes": ["A learned potential took the relaxation's first steps, and DFT finished it. No distortion of lower symmetry was looked for, except any that an order of spins or orbitals brings, so the crystal may be unstable against one.", "The hull is built from a list of measured and predicted phases of these elements, in the same method. Most of those were relaxed by a learned potential and then loosely by DFT, which in a few left the potential's cell as it was.", "In our tests the cohesive energies of 22 transition metals missed by 0.4 eV per atom on average, and a compound carries its elements' errors in proportion.", "The states at the Fermi level are averaged over about 0.1 eV.", "The formation energy is relative to fcc Sr (ferromagnetic in r²SCAN, unlike the real metal; the moments lower that metal by about 8 meV per Sr atom), fcc Ag and hcp Zn.", "Our list of phases has no other structure of this formula, so none was compared."], "structure": {"cell": {"a": 5.524, "c": 4.443}, "sites": [["Sr", "1a", 0, 0, 0], ["Ag", "2c", "1/3", "2/3", 0], ["Zn", "3g", 0.5, 0, 0.5]], "relaxed_in": "r²SCAN", "before_relaxation": {"source": "a calculated one from the Alexandria database", "space_group": "P6/mmm", "cell": {"a": 5.577, "c": 4.514}, "sites": [["Sr", "1a", 0, 0, 0], ["Ag", "2c", "1/3", "2/3", 0], ["Zn", "3g", 0.5, 0, 0.5]]}}, "values": {"formation_energy_eV_per_atom": -0.216, "energy_above_hull_meV_per_atom": 20, "cohesive_energy_eV_per_atom": 2.21, "band_gap_eV": 0.0, "states_at_fermi_level_per_eV_per_atom": 0.44, "unenhanced_sommerfeld_coefficient_mJ_per_K2_per_mol_of_atoms": 1.04, "density_g_per_cm3": 7.06, "volume_Å3_per_atom": 19.57, "magnetic_order": "none", "dimensions_of_bonding": 3, "is_polar": false, "nearest_neighbours_Å": {"Ag–Zn": 2.73, "Sr–Ag": 3.19}, "neighbours": {"Sr": "6 Ag at 3.19 Å and 12 Zn at 3.54 Å", "Ag": "6 Zn at 2.73 Å, 3 Sr at 3.19 Å and 3 Ag at 3.19 Å", "Zn": "4 Ag at 2.73 Å, 4 Zn at 2.76 Å and 4 Sr at 3.54 Å [icosahedron]"}, "lowest_mixture_of_other_formulas": [{"formula": "Sr4Zn51", "space_group": "R-3", "share_of_atoms": 0.436, "formation_energy_eV_per_atom": -0.219, "structure_is_from": "the Materials Project"}, {"formula": "Sr2Ag6Zn3", "space_group": "R-3c", "share_of_atoms": 0.349, "formation_energy_eV_per_atom": -0.226, "structure_is_by_analogy": true}, {"formula": "SrAg2", "space_group": "Imma", "share_of_atoms": 0.214, "formation_energy_eV_per_atom": -0.287, "structure_is_from": "the Materials Project"}], "energy_above_that_mixture_meV_per_atom": 20}, "notes_on_the_results": {"notes": ["The relaxed crystal is itself among the listed phases, one from Alexandria.", "No lower state came from starting with parallel spins."]}, "run_times": {"relaxation_and_ground_state": ["The learned potential PET-MAD, first guess at the structure, which DFT may not use (6 atoms): 13 s on 4 vCPUs (AMD EPYC).", "r²SCAN single point, 5 runs (6 atoms): from 6 s (392 k-points, light settings) to 10 s (392 k-points, spin-polarised, light settings) on 4 vCPUs (AMD EPYC), summing to 41 s.", "r²SCAN relaxation (6 atoms, 441 k-points, 7 steps): 13 s on 4 vCPUs (AMD EPYC).", "r²SCAN relaxation (6 atoms, 891 k-points, 4 steps): 7 s on 16 vCPUs (AMD EPYC).", "r²SCAN single point with band energies (6 atoms, 441 k-points, bands at 166 k-points): 12 s on 4 vCPUs (AMD EPYC).", "Together these used 7.1 vCPU-minutes."]}}